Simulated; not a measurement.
{"formula": "Sr5Mg4Ga", "space_group": "P4/mmm", "property": "Bader charges", "method": {"name": "r²SCAN, with Bader's analysis of the density", "program": "our DFT code", "known_error": "In our tests on over 100 crystals, our DFT code's and VASP's mean charges of an element differed by 0.01 e in the median, and by about 0.3 e at most, in perchlorates, where our DFT code's match a calculation with all the electrons."}, "notes": ["Sites are numbered by element in the order of the structure's list, and are given only where an element's atoms differ by 0.05 e or more.", "A Bader charge is not an oxidation state: in a salt it's usually smaller, and in an alloy it also counts how the atoms share the space.", "Our own script averages the atoms' charges, and gives any maximum of the density on a bond between two like atoms of a non-metal or metalloid to those atoms.", "Electrons between the atoms, as in an electride, count as an atom's unless the density has a maximum there."], "values": {"mean_charges_e": {"Sr": 1.16, "Mg": -1.06, "Ga": -1.58}, "charges_of_unlike_sites_e": {"Sr1": 1.12, "Sr2": 1.13, "Sr3": 1.21, "Mg1": -1.12, "Mg2": -0.99}, "mean_basin_volumes_Å3": {"Sr": 24.6, "Mg": 46.1, "Ga": 43.4}}, "structure": {"cell": {"a": 4.067, "c": 21.231}, "sites": [["Sr", "1a", 0, 0, 0], ["Sr", "2g", 0, 0, 0.2066], ["Sr", "2g", 0, 0, 0.4136], ["Mg", "2h", 0.5, 0.5, 0.1029], ["Mg", "2h", 0.5, 0.5, 0.3091], ["Ga", "1d", 0.5, 0.5, 0.5]], "relaxed_in": "r²SCAN", "starting_structure": "a calculated one from the Alexandria database"}, "ground_state": {"method": "r²SCAN", "program": "our DFT code", "energy_above_hull_meV_per_atom": 54, "magnetic_order": "none"}, "run_times": {"this_property": ["Our DFT code, r²SCAN single point with Bader charges (10 atoms, 288 k-points): 27 s on 4 vCPUs (AMD EPYC)."]}}